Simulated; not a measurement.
{"material": "monolayer phosphorene on TiN(110)", "family": "contacts to monolayer semiconductors", "design": {"channel": "phosphorene", "contact": "TiN", "face": "(110)"}, "system": "monolayer phosphorene on TiN(110)", "channel": "phosphorene", "contact": "TiN", "contact_structure": "rock salt", "contact_face": "(110)", "method": "One unstrained sheet on a slab of the contact, relaxed in r²SCAN+rVV10 by our DFT code, with 0.1 eV of Gaussian smearing, from a structure that the learned potential PET-MAD had chosen and relaxed. The free sheet's HSE06 band edges, with spin–orbit shifts from r²SCAN in VASP, are placed by the electrostatic potential at the sheet's innermost atoms. The values are the cells' weighted mean.", "check_against_measurements": {"summary": "Against published spectra of 18 monolayers on clean conductors (such as those of Bruix et al.), hole barriers were 0.20 eV off (root mean square, and 0.64 at worst), and the change from one channel to another 0.13 eV off, while three monolayer transistors' electron barriers (Xing et al. and Liu et al.) were 0.16 to 0.63 eV under the calculated ones. The change from one contact to another is much less sure: in those spectra it was 0.23 eV off, no better than predicting no change (0.20), and in devices, mostly of thicker flakes that were calculated as one sheet, it was 0.34 eV off against 0.42, a gain that rests on one laboratory's series, with only 5 of 14 large calculated changes measured at half their size or more. One more measured contact gave no result, as its relaxation didn't settle. A later comparison, with one spectrum each of MoSSe, WSSe, PtTe₂, phosphorene, arsenene and PbI₂ (such as that of Sakano et al.), was worse: their hole barriers were 0.38 eV off (0.73 for phosphorene), and a change of channel 0.41 eV, against 0.73 for predicting none. Beyond those, only the dichalcogenides of Mo and W, PtSe₂, InSe and GaSe were compared. The other properties, the metallic compounds and most of the other contacts weren't.", "properties": {"electron barrier": {"bar": "missed, with an error of 0.23 eV in a change of contact in spectra, against 0.20 for predicting no change, though it met the bar in devices and, over all the spectra, for a change of channel", "least_change_taken_as_resolved": "0.45 eV"}, "hole barrier": {"bar": "missed, with an error of 0.23 eV in a change of contact in spectra, against 0.20 for predicting no change, though it met the bar in devices and, over all the spectra, for a change of channel", "least_change_taken_as_resolved": "0.45 eV"}}, "failed": {"a barrier's change between two contacts, against spectra": "an error in a change of 0.23 eV, against a bar of 0.40 and 0.20 for predicting no change, though it beat that against devices"}}, "limits": "This is an ideal, clean and static contact to an undoped sheet, unlike a metal that is evaporated straight onto one. The free sheet's edges are moved rigidly, which leaves out the contact's screening of the gap and the mixing of their states. Barriers read from transistors can be far lower. Only pure Fe, Co and Ni have spin, and no charge density wave is looked for, though a contact's free top layer can relax into one. The sheet can shift one thin slab's work function by up to about 0.3 eV.", "caution": "Some of these results are doubtful; see the notes after them.", "definitions": "The electron barrier is the sheet's conduction edge less the Fermi level, and the hole barrier the Fermi level less its valence edge. The spacing is between the two facing planes of atoms. The work of separation parts the two without letting either relax.", "free_sheet": {"structure": "black phosphorus", "lattice_A": [3.287, 4.587], "ionisation_energy_eV": 5.432, "electron_affinity_eV": 3.915}, "values": {"electron_barrier_eV": 0.434, "hole_barrier_eV": 1.083, "work_function_of_slab_underside_eV": 3.061, "vacuum_level_change_on_adding_sheet_eV": 1.329, "rigid_work_of_separation_J_per_m2": 1.814, "spacing_between_outer_planes_A": 2.452}, "cells": [{"contact_thickness": "6 planes", "contact_strains": [-0.0048, -0.018], "area_A2": 135.67, "weight": 0.5, "values": {"electron_barrier_eV": 0.425, "hole_barrier_eV": 1.092, "work_function_of_slab_underside_eV": 3.023, "vacuum_level_change_on_adding_sheet_eV": 1.353, "rigid_work_of_separation_J_per_m2": 1.799, "spacing_between_outer_planes_A": 2.452}, "largest_force_eV_per_A": 0.025, "structure_from_learned_potential": {"cell_A": [[9.86, 0.0, 0.0], [0.0, 13.76, 0.0], [0.0, 0.0, 26.253]], "symbols": ["P", "P", "P", "P", "P", "P", "P", "P", "P", "P", "P", "P", "P", "P", "P", "P", "P", "P", "P", "P", "P", "P", "P", "P", "P", "P", "P", "P", "P", "P", "P", "P", "P", "P", "P", "P", "Ti", "Ti", "Ti", "Ti", "Ti", "Ti", "Ti", "Ti", "Ti", "Ti", "Ti", "N", "N", "N", "N", "N", "N", "N", "N", "N", "N", "N", "Ti", "Ti", "Ti", "Ti", "Ti", "Ti", "Ti", "Ti", "Ti", "Ti", "Ti", "N", "N", "N", "N", "N", "N", "N", "N", "N", "N", "N", "Ti", "Ti", "Ti", "Ti", "Ti", "Ti", "Ti", "Ti", "Ti", "Ti", "Ti", "N", "N", "N", "N", "N", "N", "N", "N", "N", "N", "N", "Ti", "Ti", "Ti", "Ti", "Ti", "Ti", "Ti", "Ti", "Ti", "Ti", "Ti", "N", "N", "N", "N", "N", "N", "N", "N", "N", "N", "N", "Ti", "Ti", "Ti", "Ti", "Ti", "Ti", "Ti", "Ti", "Ti", "Ti", "Ti", "N", "N", "N", "N", "N", "N", "N", "N", "N", "N", "N", "Ti", "Ti", "Ti", "Ti", "Ti", "Ti", "Ti", "Ti", "Ti", "Ti", "Ti", "N", "N", "N", "N", "N", "N", "N", "N", "N", "N", "N"], "positions_A": [[2.486, 6.155, 19.25], [4.138, 7.636, 19.096], [4.158, 8.386, 16.949], [2.598, 9.944, 17.052], [2.531, 10.796, 19.092], [4.182, 12.241, 18.854], [4.052, 13.075, 16.752], [2.556, 14.675, 16.965], [2.423, 15.336, 19.063], [4.092, 16.798, 18.952], [4.003, 17.693, 16.876], [2.472, 19.314, 17.087], [5.753, 6.152, 19.101], [7.405, 7.634, 19.253], [7.419, 8.226, 17.091], [5.891, 9.853, 16.867], [5.8, 10.744, 18.949], [7.47, 12.208, 19.068], [7.337, 12.864, 16.971], [5.835, 14.458, 16.751], [5.71, 15.3, 18.856], [7.357, 16.746, 19.092], [7.295, 17.597, 17.053], [5.735, 19.158, 16.951], [9.051, 6.187, 19.129], [10.699, 7.601, 19.12], [10.88, 8.446, 16.954], [9.057, 9.664, 16.768], [9.122, 10.788, 18.818], [10.753, 12.219, 18.652], [11.106, 12.991, 16.551], [8.624, 14.56, 16.548], [8.995, 15.323, 18.654], [10.628, 16.752, 18.813], [10.687, 17.877, 16.773], [8.87, 19.1, 16.959], [0.852, 8.726, 14.392], [2.644, 12.47, 14.503], [-0.001, 0.002, 14.496], [1.76, 3.727, 14.4], [3.591, 7.504, 14.464], [5.365, 11.254, 14.469], [4.491, 2.514, 14.474], [6.264, 6.258, 14.46], [8.093, 10.037, 14.404], [7.211, 1.292, 14.504], [9.0, 5.039, 14.39], [5.402, 4.365, 14.414], [7.161, 8.139, 14.42], [4.456, 9.395, 14.413], [6.266, 13.113, 14.395], [8.092, 3.141, 14.385], [-0.001, 6.881, 14.395], [8.955, 11.889, 14.403], [0.906, 1.873, 14.402], [2.695, 5.619, 14.418], [1.769, 10.621, 14.388], [3.594, 0.645, 14.391], [8.49, 7.509, 13.068], [0.44, 11.267, 13.067], [7.608, 12.517, 13.071], [9.413, 2.495, 13.066], [1.363, 6.254, 13.067], [3.118, 10.006, 13.068], [2.247, 1.244, 13.07], [4.032, 5.001, 13.08], [5.82, 8.761, 13.081], [4.928, 0.001, 13.073], [6.736, 3.754, 13.068], [3.156, 3.116, 13.051], [4.929, 6.879, 13.064], [2.248, 8.122, 13.05], [4.035, 11.875, 13.056], [5.823, 1.884, 13.058], [7.61, 5.638, 13.049], [6.703, 10.642, 13.05], [8.505, 0.63, 13.045], [0.455, 4.375, 13.025], [9.401, 9.384, 13.025], [1.354, 13.128, 13.046], [6.274, 6.254, 11.517], [8.067, 10.007, 11.517], [5.378, 11.258, 11.517], [7.171, 1.251, 11.517], [8.964, 5.004, 11.517], [0.896, 8.756, 11.517], [0.0, 0.0, 11.517], [1.793, 3.753, 11.517], [3.585, 7.505, 11.517], [2.689, 12.509, 11.517], [4.482, 2.502, 11.517], [0.896, 1.876, 11.486], [2.689, 5.629, 11.486], [0.0, 6.88, 11.486], [1.793, 10.632, 11.486], [3.585, 0.625, 11.486], [5.378, 4.378, 11.486], [4.482, 9.382, 11.486], [6.274, 13.134, 11.486], [8.067, 3.127, 11.486], [7.171, 8.131, 11.486], [8.964, 11.883, 11.486], [4.034, 5.004, 9.965], [5.826, 8.756, 9.965], [3.137, 10.007, 9.965], [4.93, 13.76, 9.965], [6.723, 3.753, 9.965], [8.515, 7.505, 9.965], [7.619, 12.509, 9.965], [9.412, 2.502, 9.965], [1.344, 6.254, 9.965], [0.448, 11.258, 9.965], [2.241, 1.251, 9.965], [8.515, 0.625, 10.006], [0.448, 4.378, 10.006], [7.619, 5.629, 10.006], [9.412, 9.382, 10.006], [1.344, 13.134, 10.006], [3.137, 3.127, 10.006], [2.241, 8.131, 10.006], [4.034, 11.883, 10.006], [5.826, 1.876, 10.006], [4.93, 6.88, 10.006], [6.723, 10.632, 10.006], [1.793, 3.753, 8.417], [3.585, 7.505, 8.417], [0.896, 8.756, 8.417], [2.689, 12.509, 8.417], [4.482, 2.502, 8.417], [6.274, 6.254, 8.417], [5.378, 11.258, 8.417], [7.171, 1.251, 8.417], [8.964, 5.004, 8.417], [8.067, 10.007, 8.417], [0.0, 0.0, 8.417], [6.274, 13.134, 8.464], [8.067, 3.127, 8.464], [5.378, 4.378, 8.464], [7.171, 8.131, 8.464], [8.964, 11.883, 8.464], [0.896, 1.876, 8.464], [0.0, 6.88, 8.464], [1.793, 10.632, 8.464], [3.585, 0.625, 8.464], [2.689, 5.629, 8.464], [4.482, 9.382, 8.464], [9.412, 2.502, 7.161], [1.344, 6.254, 7.161], [8.515, 7.505, 7.161], [0.448, 11.258, 7.161], [2.241, 1.251, 7.161], [4.034, 5.004, 7.161], [3.137, 10.007, 7.161], [4.93, 0.0, 7.161], [6.723, 3.753, 7.161], [5.826, 8.756, 7.161], [7.619, 12.509, 7.161], [4.034, 11.883, 7.0], [5.826, 1.876, 7.0], [3.137, 3.127, 7.0], [4.93, 6.88, 7.0], [6.723, 10.632, 7.0], [8.515, 0.625, 7.0], [7.619, 5.629, 7.0], [9.412, 9.382, 7.0], [1.344, 13.134, 7.0], [0.448, 4.378, 7.0], [2.241, 8.131, 7.0]]}, "structure_after_dft": {"cell_A": [[9.86, 0.0, 0.0], [0.0, 13.76, 0.0], [0.0, 0.0, 26.253]], "symbols": ["P", "P", "P", "P", "P", "P", "P", "P", "P", "P", "P", "P", "P", "P", "P", "P", "P", "P", "P", "P", "P", "P", "P", "P", "P", "P", "P", "P", "P", "P", "P", "P", "P", "P", "P", "P", "Ti", "Ti", "Ti", "Ti", "Ti", "Ti", "Ti", "Ti", "Ti", "Ti", "Ti", "N", "N", "N", "N", "N", "N", "N", "N", "N", "N", "N", "Ti", "Ti", "Ti", "Ti", "Ti", "Ti", "Ti", "Ti", "Ti", "Ti", "Ti", "N", "N", "N", "N", "N", "N", "N", "N", "N", "N", "N", "Ti", "Ti", "Ti", "Ti", "Ti", "Ti", "Ti", "Ti", "Ti", "Ti", "Ti", "N", "N", "N", "N", "N", "N", "N", "N", "N", "N", "N", "Ti", "Ti", "Ti", "Ti", "Ti", "Ti", "Ti", "Ti", "Ti", "Ti", "Ti", "N", "N", "N", "N", "N", "N", "N", "N", "N", "N", "N", "Ti", "Ti", "Ti", "Ti", "Ti", "Ti", "Ti", "Ti", "Ti", "Ti", "Ti", "N", "N", "N", "N", "N", "N", "N", "N", "N", "N", "N", "Ti", "Ti", "Ti", "Ti", "Ti", "Ti", "Ti", "Ti", "Ti", "Ti", "Ti", "N", "N", "N", "N", "N", "N", "N", "N", "N", "N", "N"], "positions_A": [[2.488, 6.147, 19.212], [4.139, 7.635, 19.048], [4.113, 8.372, 16.918], [2.567, 9.942, 17.029], [2.502, 10.845, 19.07], [4.186, 12.254, 18.826], [4.052, 13.06, 16.716], [2.581, 14.691, 16.912], [2.452, 15.322, 19.037], [4.104, 16.803, 18.889], [4.016, 17.667, 16.803], [2.456, 19.291, 17.053], [5.748, 6.13, 19.047], [7.397, 7.62, 19.212], [7.431, 8.231, 17.05], [5.87, 9.855, 16.798], [5.78, 10.718, 18.885], [7.433, 12.199, 19.037], [7.301, 12.83, 16.914], [5.831, 14.46, 16.718], [5.7, 15.268, 18.828], [7.381, 16.678, 19.072], [7.321, 17.583, 17.03], [5.772, 19.15, 16.917], [9.053, 6.162, 19.128], [10.694, 7.606, 19.125], [10.85, 8.455, 16.996], [9.042, 9.719, 16.849], [9.128, 10.794, 18.874], [10.723, 12.278, 18.686], [11.106, 13.014, 16.548], [8.626, 14.513, 16.548], [9.021, 15.247, 18.687], [10.619, 16.729, 18.877], [10.702, 17.805, 16.854], [8.898, 19.07, 17.001], [0.858, 8.722, 14.405], [2.618, 12.481, 14.482], [0.001, 0.001, 14.459], [1.774, 3.71, 14.424], [3.595, 7.517, 14.436], [5.376, 11.22, 14.486], [4.486, 2.542, 14.485], [6.265, 6.242, 14.43], [8.086, 10.048, 14.425], [7.243, 1.278, 14.483], [9.003, 5.038, 14.406], [5.401, 4.368, 14.389], [7.163, 8.131, 14.396], [4.46, 9.392, 14.39], [6.268, 13.114, 14.377], [8.086, 3.13, 14.374], [-0.0, 6.88, 14.405], [8.951, 11.888, 14.395], [0.91, 1.871, 14.396], [2.697, 5.629, 14.396], [1.774, 10.63, 14.376], [3.593, 0.646, 14.376], [8.503, 7.507, 13.076], [0.443, 11.263, 13.06], [7.611, 12.519, 13.081], [9.417, 2.497, 13.06], [1.358, 6.253, 13.077], [3.124, 10.019, 13.081], [2.25, 1.241, 13.08], [4.029, 5.007, 13.078], [5.831, 8.754, 13.078], [4.93, 0.0, 13.097], [6.736, 3.74, 13.081], [3.14, 3.122, 13.042], [4.93, 6.88, 13.052], [2.243, 8.13, 13.039], [4.04, 11.884, 13.058], [5.82, 1.876, 13.059], [7.618, 5.63, 13.039], [6.72, 10.638, 13.042], [8.512, 0.626, 13.023], [0.457, 4.373, 13.026], [9.403, 9.387, 13.025], [1.349, 13.133, 13.023], [6.274, 6.254, 11.536], [8.067, 10.007, 11.536], [5.378, 11.258, 11.536], [7.171, 1.251, 11.536], [8.964, 5.004, 11.536], [0.896, 8.756, 11.536], [0.0, 0.0, 11.536], [1.793, 3.753, 11.536], [3.585, 7.505, 11.536], [2.689, 12.509, 11.536], [4.482, 2.502, 11.536], [0.896, 1.876, 11.485], [2.689, 5.629, 11.485], [0.0, 6.88, 11.485], [1.793, 10.632, 11.485], [3.585, 0.625, 11.485], [5.378, 4.378, 11.485], [4.482, 9.382, 11.485], [6.274, 13.134, 11.485], [8.067, 3.127, 11.485], [7.171, 8.131, 11.485], [8.964, 11.883, 11.485], [4.034, 5.004, 9.973], [5.826, 8.756, 9.973], [3.137, 10.007, 9.973], [4.93, 13.76, 9.973], [6.723, 3.753, 9.973], [8.515, 7.505, 9.973], [7.619, 12.509, 9.973], [9.412, 2.502, 9.973], [1.344, 6.254, 9.973], [0.448, 11.258, 9.973], [2.241, 1.251, 9.973], [8.515, 0.625, 10.008], [0.448, 4.378, 10.008], [7.619, 5.629, 10.008], [9.412, 9.382, 10.008], [1.344, 13.134, 10.008], [3.137, 3.127, 10.008], [2.241, 8.131, 10.008], [4.034, 11.883, 10.008], [5.826, 1.876, 10.008], [4.93, 6.88, 10.008], [6.723, 10.632, 10.008], [1.793, 3.753, 8.409], [3.585, 7.505, 8.409], [0.896, 8.756, 8.409], [2.689, 12.509, 8.409], [4.482, 2.502, 8.409], [6.274, 6.254, 8.409], [5.378, 11.258, 8.409], [7.171, 1.251, 8.409], [8.964, 5.004, 8.409], [8.067, 10.007, 8.409], [0.0, 0.0, 8.409], [6.274, 13.134, 8.478], [8.067, 3.127, 8.478], [5.378, 4.378, 8.478], [7.171, 8.131, 8.478], [8.964, 11.883, 8.478], [0.896, 1.876, 8.478], [0.0, 6.88, 8.478], [1.793, 10.632, 8.478], [3.585, 0.625, 8.478], [2.689, 5.629, 8.478], [4.482, 9.382, 8.478], [9.412, 2.502, 7.158], [1.344, 6.254, 7.158], [8.515, 7.505, 7.158], [0.448, 11.258, 7.158], [2.241, 1.251, 7.158], [4.034, 5.004, 7.158], [3.137, 10.007, 7.158], [4.93, 0.0, 7.158], [6.723, 3.753, 7.158], [5.826, 8.756, 7.158], [7.619, 12.509, 7.158], [4.034, 11.883, 7.018], [5.826, 1.876, 7.018], [3.137, 3.127, 7.018], [4.93, 6.88, 7.018], [6.723, 10.632, 7.018], [8.515, 0.625, 7.018], [7.619, 5.629, 7.018], [9.412, 9.382, 7.018], [1.344, 13.134, 7.018], [0.448, 4.378, 7.018], [2.241, 8.131, 7.018]]}}, {"contact_thickness": "7 planes", "contact_strains": [-0.0048, -0.018], "area_A2": 135.67, "weight": 0.5, "values": {"electron_barrier_eV": 0.444, "hole_barrier_eV": 1.073, "work_function_of_slab_underside_eV": 3.1, "vacuum_level_change_on_adding_sheet_eV": 1.304, "rigid_work_of_separation_J_per_m2": 1.828, "spacing_between_outer_planes_A": 2.452}, "largest_force_eV_per_A": 0.027, "structure_from_learned_potential": {"cell_A": [[9.86, 0.0, 0.0], [0.0, 13.76, 0.0], [0.0, 0.0, 27.766]], "symbols": ["P", "P", "P", "P", "P", "P", "P", "P", "P", "P", "P", "P", "P", "P", "P", "P", "P", "P", "P", "P", "P", "P", "P", "P", "P", "P", "P", "P", "P", "P", "P", "P", "P", "P", "P", "P", "Ti", "Ti", "Ti", "Ti", "Ti", "Ti", "Ti", "Ti", "Ti", "Ti", "Ti", "N", "N", "N", "N", "N", "N", "N", "N", "N", "N", "N", "Ti", "Ti", "Ti", "Ti", "Ti", "Ti", "Ti", "Ti", "Ti", "Ti", "Ti", "N", "N", "N", "N", "N", "N", "N", "N", "N", "N", "N", "Ti", "Ti", "Ti", "Ti", "Ti", "Ti", "Ti", "Ti", "Ti", "Ti", "Ti", "N", "N", "N", "N", "N", "N", "N", "N", "N", "N", "N", "Ti", "Ti", "Ti", "Ti", "Ti", "Ti", "Ti", "Ti", "Ti", "Ti", "Ti", "N", "N", "N", "N", "N", "N", "N", "N", "N", "N", "N", "Ti", "Ti", "Ti", "Ti", "Ti", "Ti", "Ti", "Ti", "Ti", "Ti", "Ti", "N", "N", "N", "N", "N", "N", "N", "N", "N", "N", "N", "Ti", "Ti", "Ti", "Ti", "Ti", "Ti", "Ti", "Ti", "Ti", "Ti", "Ti", "N", "N", "N", "N", "N", "N", "N", "N", "N", "N", "N", "Ti", "Ti", "Ti", "Ti", "Ti", "Ti", "Ti", "Ti", "Ti", "Ti", "Ti", "N", "N", "N", "N", "N", "N", "N", "N", "N", "N", "N"], "positions_A": [[9.342, 13.659, 20.616], [10.993, 15.142, 20.766], [11.006, 15.734, 18.603], [9.478, 17.362, 18.38], [9.386, 18.252, 20.464], [11.057, 19.714, 20.586], [10.924, 20.37, 18.489], [9.422, 21.965, 18.265], [9.297, 22.806, 20.37], [10.945, 24.252, 20.609], [10.884, 25.103, 18.569], [9.324, 26.663, 18.466], [12.639, 13.694, 20.644], [14.288, 15.105, 20.633], [14.468, 15.954, 18.468], [12.645, 17.171, 18.283], [12.709, 18.294, 20.335], [14.339, 19.726, 20.169], [14.691, 20.499, 18.068], [12.21, 22.068, 18.065], [12.583, 22.831, 20.17], [14.215, 24.261, 20.328], [14.275, 25.385, 18.287], [12.457, 26.606, 18.475], [15.935, 13.659, 20.76], [17.586, 15.143, 20.61], [17.606, 15.895, 18.463], [16.044, 17.453, 18.567], [15.977, 18.302, 20.607], [17.627, 19.748, 20.369], [17.499, 20.583, 18.267], [16.003, 22.183, 18.48], [15.87, 22.844, 20.579], [17.539, 24.306, 20.467], [17.453, 25.197, 18.39], [15.923, 26.82, 18.596], [0.938, 8.8, 16.023], [2.726, 12.546, 15.906], [-0.01, 0.004, 15.976], [1.82, 3.785, 15.922], [3.584, 7.509, 16.015], [5.345, 11.23, 15.915], [4.437, 2.471, 15.908], [6.229, 6.213, 16.021], [8.077, 10.018, 15.993], [7.176, 1.25, 15.983], [8.952, 5.001, 15.987], [5.354, 4.366, 15.903], [7.18, 8.151, 15.906], [4.492, 9.378, 15.916], [6.281, 13.124, 15.933], [8.042, 3.14, 15.928], [-0.008, 6.858, 15.91], [8.988, 11.871, 15.929], [0.887, 1.885, 15.935], [2.681, 5.635, 15.917], [1.816, 10.647, 15.9], [3.584, 0.627, 15.91], [8.514, 7.507, 14.582], [0.461, 11.26, 14.577], [7.618, 12.506, 14.588], [9.406, 2.507, 14.59], [1.334, 6.264, 14.58], [3.138, 10.0, 14.574], [2.215, 1.256, 14.576], [4.027, 5.013, 14.575], [5.833, 8.749, 14.579], [4.949, -0.001, 14.575], [6.704, 3.752, 14.578], [3.127, 3.13, 14.544], [4.94, 6.873, 14.564], [2.231, 8.136, 14.564], [4.041, 11.88, 14.543], [5.834, 1.867, 14.57], [7.622, 5.62, 14.575], [6.742, 10.621, 14.57], [8.514, 0.625, 14.584], [0.429, 4.389, 14.568], [9.409, 9.389, 14.577], [1.336, 13.143, 14.568], [6.274, 6.254, 13.034], [8.067, 10.007, 13.034], [5.378, 11.258, 13.034], [7.171, 1.251, 13.034], [8.964, 5.004, 13.034], [0.896, 8.756, 13.034], [0.0, 0.0, 13.034], [1.793, 3.753, 13.034], [3.585, 7.505, 13.034], [2.689, 12.509, 13.034], [4.482, 2.502, 13.034], [0.896, 1.876, 13.0], [2.689, 5.629, 13.0], [0.0, 6.88, 13.0], [1.793, 10.632, 13.0], [3.585, 0.625, 13.0], [5.378, 4.378, 13.0], [4.482, 9.382, 13.0], [6.274, 13.134, 13.0], [8.067, 3.127, 13.0], [7.171, 8.131, 13.0], [8.964, 11.883, 13.0], [4.034, 5.004, 11.502], [5.826, 8.756, 11.502], [3.137, 10.007, 11.502], [4.93, 13.76, 11.502], [6.723, 3.753, 11.502], [8.515, 7.505, 11.502], [7.619, 12.509, 11.502], [9.412, 2.502, 11.502], [1.344, 6.254, 11.502], [0.448, 11.258, 11.502], [2.241, 1.251, 11.502], [8.515, 0.625, 11.503], [0.448, 4.378, 11.503], [7.619, 5.629, 11.503], [9.412, 9.382, 11.503], [1.344, 13.134, 11.503], [3.137, 3.127, 11.503], [2.241, 8.131, 11.503], [4.034, 11.883, 11.503], [5.826, 1.876, 11.503], [4.93, 6.88, 11.503], [6.723, 10.632, 11.503], [1.793, 3.753, 9.968], [3.585, 7.505, 9.968], [0.896, 8.756, 9.968], [2.689, 12.509, 9.968], [4.482, 2.502, 9.968], [6.274, 6.254, 9.968], [5.378, 11.258, 9.968], [7.171, 1.251, 9.968], [8.964, 5.004, 9.968], [8.067, 10.007, 9.968], [0.0, 0.0, 9.968], [6.274, 13.134, 10.006], [8.067, 3.127, 10.006], [5.378, 4.378, 10.006], [7.171, 8.131, 10.006], [8.964, 11.883, 10.006], [0.896, 1.876, 10.006], [0.0, 6.88, 10.006], [1.793, 10.632, 10.006], [3.585, 0.625, 10.006], [2.689, 5.629, 10.006], [4.482, 9.382, 10.006], [9.412, 2.502, 8.419], [1.344, 6.254, 8.419], [8.515, 7.505, 8.419], [0.448, 11.258, 8.419], [2.241, 1.251, 8.419], [4.034, 5.004, 8.419], [3.137, 10.007, 8.419], [4.93, 0.0, 8.419], [6.723, 3.753, 8.419], [5.826, 8.756, 8.419], [7.619, 12.509, 8.419], [4.034, 11.883, 8.464], [5.826, 1.876, 8.464], [3.137, 3.127, 8.464], [4.93, 6.88, 8.464], [6.723, 10.632, 8.464], [8.515, 0.625, 8.464], [7.619, 5.629, 8.464], [9.412, 9.382, 8.464], [1.344, 13.134, 8.464], [0.448, 4.378, 8.464], [2.241, 8.131, 8.464], [7.171, 1.251, 7.162], [8.964, 5.004, 7.162], [6.274, 6.254, 7.162], [8.067, 10.007, 7.162], [0.0, 13.76, 7.162], [1.793, 3.753, 7.162], [0.896, 8.756, 7.162], [2.689, 12.509, 7.162], [4.482, 2.502, 7.162], [3.585, 7.505, 7.162], [5.378, 11.258, 7.162], [1.793, 10.632, 7.0], [3.585, 0.625, 7.0], [0.896, 1.876, 7.0], [2.689, 5.629, 7.0], [4.482, 9.382, 7.0], [6.274, 13.134, 7.0], [5.378, 4.378, 7.0], [7.171, 8.131, 7.0], [8.964, 11.883, 7.0], [8.067, 3.127, 7.0], [0.0, 6.88, 7.0]]}, "structure_after_dft": {"cell_A": [[9.86, 0.0, 0.0], [0.0, 13.76, 0.0], [0.0, 0.0, 27.766]], "symbols": ["P", "P", "P", "P", "P", "P", "P", "P", "P", "P", "P", "P", "P", "P", "P", "P", "P", "P", "P", "P", "P", "P", "P", "P", "P", "P", "P", "P", "P", "P", "P", "P", "P", "P", "P", "P", "Ti", "Ti", "Ti", "Ti", "Ti", "Ti", "Ti", "Ti", "Ti", "Ti", "Ti", "N", "N", "N", "N", "N", "N", "N", "N", "N", "N", "N", "Ti", "Ti", "Ti", "Ti", "Ti", "Ti", "Ti", "Ti", "Ti", "Ti", "Ti", "N", "N", "N", "N", "N", "N", "N", "N", "N", "N", "N", "Ti", "Ti", "Ti", "Ti", "Ti", "Ti", "Ti", "Ti", "Ti", "Ti", "Ti", "N", "N", "N", "N", "N", "N", "N", "N", "N", "N", "N", "Ti", "Ti", "Ti", "Ti", "Ti", "Ti", "Ti", "Ti", "Ti", "Ti", "Ti", "N", "N", "N", "N", "N", "N", "N", "N", "N", "N", "N", "Ti", "Ti", "Ti", "Ti", "Ti", "Ti", "Ti", "Ti", "Ti", "Ti", "Ti", "N", "N", "N", "N", "N", "N", "N", "N", "N", "N", "N", "Ti", "Ti", "Ti", "Ti", "Ti", "Ti", "Ti", "Ti", "Ti", "Ti", "Ti", "N", "N", "N", "N", "N", "N", "N", "N", "N", "N", "N", "Ti", "Ti", "Ti", "Ti", "Ti", "Ti", "Ti", "Ti", "Ti", "Ti", "Ti", "N", "N", "N", "N", "N", "N", "N", "N", "N", "N", "N"], "positions_A": [[9.338, 13.638, 20.563], [10.986, 15.131, 20.721], [11.02, 15.728, 18.554], [9.462, 17.36, 18.307], [9.373, 18.224, 20.396], [11.022, 19.706, 20.559], [10.896, 20.342, 18.432], [9.419, 21.964, 18.235], [9.291, 22.78, 20.343], [10.973, 24.19, 20.588], [10.911, 25.088, 18.541], [9.363, 26.654, 18.434], [12.642, 13.673, 20.647], [14.283, 15.112, 20.644], [14.447, 15.957, 18.506], [12.636, 17.216, 18.357], [12.713, 18.298, 20.398], [14.305, 19.78, 20.215], [14.695, 20.513, 18.068], [12.212, 22.032, 18.068], [12.617, 22.76, 20.217], [14.212, 24.24, 20.402], [14.287, 25.322, 18.364], [12.479, 26.584, 18.512], [15.938, 13.652, 20.723], [17.588, 15.142, 20.563], [17.56, 15.881, 18.433], [16.016, 17.452, 18.538], [15.949, 18.347, 20.584], [17.634, 19.756, 20.341], [17.501, 20.568, 18.233], [16.025, 22.194, 18.43], [15.901, 22.828, 20.557], [17.551, 24.311, 20.4], [17.461, 25.175, 18.313], [15.905, 26.809, 18.558], [0.964, 8.777, 16.008], [2.729, 12.54, 15.926], [-0.005, -0.013, 15.956], [1.81, 3.794, 15.947], [3.586, 7.507, 15.989], [5.361, 11.215, 15.945], [4.441, 2.471, 15.924], [6.207, 6.234, 16.007], [8.067, 10.042, 16.004], [7.179, 1.266, 15.955], [8.965, 4.972, 16.004], [5.358, 4.374, 15.878], [7.174, 8.148, 15.88], [4.494, 9.375, 15.897], [6.28, 13.13, 15.898], [8.045, 3.137, 15.892], [-0.002, 6.862, 15.88], [8.986, 11.875, 15.892], [0.891, 1.881, 15.898], [2.678, 5.636, 15.896], [1.813, 10.636, 15.876], [3.585, 0.626, 15.907], [8.516, 7.506, 14.588], [0.46, 11.243, 14.583], [7.613, 12.51, 14.582], [9.418, 2.502, 14.581], [1.336, 6.266, 14.58], [3.141, 10.002, 14.564], [2.229, 1.253, 14.576], [4.03, 5.009, 14.564], [5.836, 8.744, 14.579], [4.943, -0.002, 14.578], [6.711, 3.768, 14.583], [3.128, 3.133, 14.541], [4.935, 6.878, 14.539], [2.237, 8.132, 14.539], [4.042, 11.879, 14.542], [5.828, 1.876, 14.559], [7.626, 5.628, 14.574], [6.727, 10.627, 14.557], [8.516, 0.626, 14.573], [0.445, 4.384, 14.556], [9.405, 9.383, 14.576], [1.344, 13.135, 14.558], [6.274, 6.254, 13.045], [8.067, 10.007, 13.045], [5.378, 11.258, 13.045], [7.171, 1.251, 13.045], [8.964, 5.004, 13.045], [0.896, 8.756, 13.045], [0.0, 0.0, 13.045], [1.793, 3.753, 13.045], [3.585, 7.505, 13.045], [2.689, 12.509, 13.045], [4.482, 2.502, 13.045], [0.896, 1.876, 12.994], [2.689, 5.629, 12.994], [0.0, 6.88, 12.994], [1.793, 10.632, 12.994], [3.585, 0.625, 12.994], [5.378, 4.378, 12.994], [4.482, 9.382, 12.994], [6.274, 13.134, 12.994], [8.067, 3.127, 12.994], [7.171, 8.131, 12.994], [8.964, 11.883, 12.994], [4.034, 5.004, 11.509], [5.826, 8.756, 11.509], [3.137, 10.007, 11.509], [4.93, 13.76, 11.509], [6.723, 3.753, 11.509], [8.515, 7.505, 11.509], [7.619, 12.509, 11.509], [9.412, 2.502, 11.509], [1.344, 6.254, 11.509], [0.448, 11.258, 11.509], [2.241, 1.251, 11.509], [8.515, 0.625, 11.508], [0.448, 4.378, 11.508], [7.619, 5.629, 11.508], [9.412, 9.382, 11.508], [1.344, 13.134, 11.508], [3.137, 3.127, 11.508], [2.241, 8.131, 11.508], [4.034, 11.883, 11.508], [5.826, 1.876, 11.508], [4.93, 6.88, 11.508], [6.723, 10.632, 11.508], [1.793, 3.753, 9.985], [3.585, 7.505, 9.985], [0.896, 8.756, 9.985], [2.689, 12.509, 9.985], [4.482, 2.502, 9.985], [6.274, 6.254, 9.985], [5.378, 11.258, 9.985], [7.171, 1.251, 9.985], [8.964, 5.004, 9.985], [8.067, 10.007, 9.985], [0.0, 0.0, 9.985], [6.274, 13.134, 10.017], [8.067, 3.127, 10.017], [5.378, 4.378, 10.017], [7.171, 8.131, 10.017], [8.964, 11.883, 10.017], [0.896, 1.876, 10.017], [0.0, 6.88, 10.017], [1.793, 10.632, 10.017], [3.585, 0.625, 10.017], [2.689, 5.629, 10.017], [4.482, 9.382, 10.017], [9.412, 2.502, 8.425], [1.344, 6.254, 8.425], [8.515, 7.505, 8.425], [0.448, 11.258, 8.425], [2.241, 1.251, 8.425], [4.034, 5.004, 8.425], [3.137, 10.007, 8.425], [4.93, 0.0, 8.425], [6.723, 3.753, 8.425], [5.826, 8.756, 8.425], [7.619, 12.509, 8.425], [4.034, 11.883, 8.482], [5.826, 1.876, 8.482], [3.137, 3.127, 8.482], [4.93, 6.88, 8.482], [6.723, 10.632, 8.482], [8.515, 0.625, 8.482], [7.619, 5.629, 8.482], [9.412, 9.382, 8.482], [1.344, 13.134, 8.482], [0.448, 4.378, 8.482], [2.241, 8.131, 8.482], [7.171, 1.251, 7.166], [8.964, 5.004, 7.166], [6.274, 6.254, 7.166], [8.067, 10.007, 7.166], [0.0, 13.76, 7.166], [1.793, 3.753, 7.166], [0.896, 8.756, 7.166], [2.689, 12.509, 7.166], [4.482, 2.502, 7.166], [3.585, 7.505, 7.166], [5.378, 11.258, 7.166], [1.793, 10.632, 7.028], [3.585, 0.625, 7.028], [0.896, 1.876, 7.028], [2.689, 5.629, 7.028], [4.482, 9.382, 7.028], [6.274, 13.134, 7.028], [5.378, 4.378, 7.028], [7.171, 8.131, 7.028], [8.964, 11.883, 7.028], [8.067, 3.127, 7.028], [0.0, 6.88, 7.028]]}}], "notes_on_the_results": {"notes": ["in the first cell, the atoms of the sheet's lowest plane lie from 2.13 to 2.64 Å over the contact's top plane, and the barriers are means over places that differ by up to 0.29 eV", "a bond in the sheet has changed by over 10%, so the barriers only say where the free sheet's edges would lie"]}, "run_times": ["starting structure from the learned potential PET-MAD, 2 runs (168 to 190 atoms): 109 to 150 s each on 16 vCPUs (AMD EPYC).", "r²SCAN+rVV10 relaxation in our DFT code, 2 runs (168 to 190 atoms): 1,269 to 1,389 s each on 60 vCPUs (AMD EPYC, Intel Xeon).", "r²SCAN+rVV10 single point in our DFT code, 2 runs (168 to 190 atoms): 223 to 303 s each on 60 vCPUs (AMD EPYC, Intel Xeon).", "r²SCAN+rVV10 single points on the whole and its two parts in our DFT code, 2 runs (168 to 190 atoms): 484 to 490 s each on 60 vCPUs (AMD EPYC, Intel Xeon)."]}